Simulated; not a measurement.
{"formula": "Sr3SnBi4", "space_group": "Pmn2_1", "property": "plasma frequency and Fermi velocity", "method": {"name": "r²SCAN+rVV10", "program": "The DFT code and BoltzTraP2 26.3.1", "known_error": "In our tests on 28 metals, its plasma frequencies missed the measured ones by 13% in the median and were mostly too high, most of all in the magnets Fe and FeSn, at 1.7 and 2.6 times the measured."}, "notes": ["BoltzTraP2 interpolated the bands from 1240 irreducible k-points. The sums over the Fermi surface are at 300 K, without spin–orbit coupling. The plasma frequency is Drude's, unscreened. All electrons are taken to have one mean free path λ, which isn't calculated. Correlations that make electrons heavier are left out."], "values": {"plasma_frequency_eV": 2.26, "rms_fermi_velocity_1e5_m_per_s": 3.54, "resistivity_times_mean_free_path_1e-16_ohm_m2": 36.8, "lowest_plasma_frequency_eV": 1.77, "highest_plasma_frequency_eV": 2.73, "resistivity_times_mean_free_path_along_best_axis_1e-16_ohm_m2": 25.6, "resistivity_times_mean_free_path_along_worst_axis_1e-16_ohm_m2": 56.6}, "structure": {"cell": {"a": 11.173, "b": 6.924, "c": 6.913}, "sites": [["Sr", "2a", 0, -0.006, 0], ["Sr", "4b", 0.2458, 0.3206, 0.2711], ["Sn", "2a", 0, 0.3859, 0.5822], ["Bi", "2a", 0, 0.4906, 0.007], ["Bi", "2a", 0, 0.9477, 0.5027], ["Bi", "4b", 0.2434, 0.8155, 0.28]], "relaxed_in": "r²SCAN+rVV10", "starting_structure": "a calculated one from the Alexandria database"}, "ground_state": {"method": "r²SCAN+rVV10", "program": "dft", "energy_above_hull_meV_per_atom": 103, "magnetic_order": "none"}, "notes_on_the_results": {"notes": ["The plasma frequency is 2.73 eV along a, 2.17 along c and 1.77 along b, with a root mean square of 2.26. On their own k-mesh, these sums have 0.52 states per eV and atom at the Fermi level.", "The resistivity times λ is 25.6 × 10⁻¹⁶ Ω m² along a, 40.3 along c and 56.6 along b, with a harmonic mean of 36.8."]}, "run_times": {"this_property": ["r²SCAN+rVV10 single point with band energies, 9 runs (16 atoms, 90 k-points): from 17 s (bands at 36 k-points) to 4.4 min (bands at 1,240 k-points) on 16 vCPUs, summing to 19 min.", "BoltzTraP2, band interpolation and Boltzmann transport, 5 runs (16 atoms): from 3 s (7 bands, 36 irreducible k-points) to 13 s (8 bands, 1,240 irreducible k-points) on 4 vCPUs (AMD EPYC), summing to 26 s.", "Together these used 5.2 vCPU-hours."]}}